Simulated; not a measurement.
{"formula": "CaSc5Zn6", "space_group": "Immm", "property": "orbital make-up of the electronic states", "method": {"name": "r²SCAN, with Löwdin's projections of the states", "program": "our DFT code", "known_error": "In our tests on 61 crystals, our DFT code and VASP agreed within 0.05 eV on a centre and 1 point on a share nine times in ten, but another choice of orbitals often changes a share by 10 to 60% of itself, and typically moves a centre by 0.1 eV, or by 0.3 for an early metal's d and 0.7 for a metal's p."}, "notes": ["Our DFT code projects the states on free atoms' orbitals, made orthogonal by Löwdin's method, and our own script averages over energy, so counts and shares are approximate.", "A shell's centre is the mean energy of the middle 80% of its filled states, over all its element's atoms, and its marks are the means around their 10% and 90% points. Its count includes its share of the bonds, so a formally empty shell has one too.", "In our tests against measurement (in arXiv:1505.05245 and arXiv:2007.11150), r²SCAN put the d states of Zn and Cd 1.6 to 3.2 eV too high.", "Energies are from the Fermi level, and states are counted down to −17 eV. A shell may have gaps between its marks, so its centre is a mean and needn't be a level. Weight in a distant band can pull a mark far out, and the centre too.", "Densities of states are of both spins, and are converged to about 5%, except beside narrow peaks and in dips. Those at the Fermi level are averaged over about 0.1 eV, so beside a steep edge they take in its tail.", "The rest of the states lies in shells that aren't named, such as most elements' outer s, or in no orbital, as between the atoms. Most metals' empty p shells aren't projected on, so their neighbours' counts and shares take in part of that weight.", "The empty d shell of Ca is projected on for the shares, and not for the counts.", "The d shells of Ca and Sc are wide enough to take in part of the neighbours' states, so their weight in the filled states and at the Fermi level can be too high."], "values": {"filled_shells": {"Sc 3d": {"electrons_per_atom": 2.2, "centre_eV": -1.52, "lower_mark_eV": -4.6, "upper_mark_eV": -0.2}, "Zn 3d": {"electrons_per_atom": 9.9, "centre_eV": -7.24, "lower_mark_eV": -7.4, "upper_mark_eV": -7.1}}, "states_at_the_fermi_level_per_eV_per_atom": 0.63, "mean_states_per_eV_per_atom_in_ranges_from_the_fermi_level": {"−1.5 to 0 eV": 0.68, "−0.3 to 0 eV": 0.62, "0 to 0.3 eV": 0.66, "0 to 1.5 eV": 0.77}, "shares_at_the_fermi_level_percent": {"Sc 3d": 69, "Ca 3d": 5, "Zn 3d": 1, "the rest": 25}, "states_at_the_fermi_level_per_eV_per_atom_of_its_element": {"Ca 3d": 0.41, "Sc 3d": 1.04, "Zn 3d": 0.015}}, "structure": {"cell": {"a": 4.791, "b": 6.714, "c": 14.331}, "sites": [["Ca", "2a", 0, 0, 0], ["Sc", "2d", 0.5, 0, 0.5], ["Sc", "4i", 0, 0, 0.3294], ["Sc", "4j", 0.5, 0, 0.1604], ["Zn", "4h", 0, 0.2195, 0.5], ["Zn", "8l", 0, 0.2657, 0.1728]], "relaxed_in": "r²SCAN", "starting_structure": "a calculated one from the Alexandria database"}, "ground_state": {"method": "r²SCAN", "program": "our DFT code", "energy_above_hull_meV_per_atom": 25, "magnetic_order": "none"}, "notes_on_the_results": {"notes": ["Within 1.5 eV of the Fermi level the density of states, per eV and atom and averaged over about 0.1 eV, is highest (1.57) at the upper end of that range. Within 1.5 eV of the Fermi level it is lowest (0.41) at +0.90 eV."]}, "run_times": {"this_property": ["Our DFT code, r²SCAN single point with density of states, 2 runs (12 atoms, 8×8×8 k-mesh, 15×15×15 k-mesh for the density of states): 60 to 63 s each on 16 vCPUs (AMD EPYC).", "Of these, the runs added for the analysis of the shells (methods run: r²SCAN) used 17 vCPU-minutes.", "Of these, the runs added for the analysis of the Fermi level (methods run: r²SCAN) used 16 vCPU-minutes.", "A calculation may also rest on runs that weren't added for it."]}}